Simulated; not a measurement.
{"formula": "LiAg2Br3", "space_group": "Cc", "property": "refractive index and optical absorption", "method": {"name": "r²SCAN+rVV10 by independent particles, moved to HSE06's gap, without excitons, local fields, phonons or spin–orbit coupling", "program": "dft", "known_error": "In our tests on 54 crystals with direct gaps over 1.2 eV, it missed the refractive index measured below the gap by 3% on average, while Abbe numbers were about a quarter too high, and absorption near the edge was often only half the measured."}, "notes": ["The onsets share the error of HSE06's gap. In our tests on 80 compounds of Cu or Ag, HSE06 missed the measured gap by 0.35 eV on average, and was usually too narrow.", "The remaining notes are on the crystal's structure and ground state.", "r²SCAN+rVV10 puts Cu's and Ag's filled d levels too high, so such a compound's gap is typically 1 to 2 eV too narrow, and can close."], "caution": "Some of these results are doubtful; see the notes after them.", "structure": {"cell": {"a": 7.302, "b": 12.949, "c": 7.376, "beta": 108.28}, "sites": [["Li", "4a", 0, 0.0838, 0], ["Ag", "4a", 0.0157, 0.2378, 0.5093], ["Ag", "4a", 0.4973, 0.0827, 0.5061], ["Br", "4a", 0.1131, 0.0685, 0.3559], ["Br", "4a", 0.1261, 0.2427, 0.8911], ["Br", "4a", 0.1405, 0.4125, 0.3885]], "relaxed_in": "r²SCAN+rVV10", "starting_structure": "a calculated one from the Alexandria database"}, "values": {"refractive_index_at_long_wavelengths": 1.87, "electronic_permittivity": 3.5, "refractive_index_at_589_nm": 1.92, "refractive_index_at_589_nm_by_polarisation": {"at 9° from a": 1.91, "nearly perpendicular to the ab plane": 1.93, "along b": 1.93}, "birefringence_at_long_wavelengths": 0.017, "birefringence_at_589_nm": 0.02, "abbe_number": 21, "onset_of_direct_absorption_at_1_per_μm_eV": 3.3, "onset_above_band_gap_eV": 0.08, "onset_of_direct_absorption_at_10_per_μm_eV": 4.81, "direct_absorption_at_589_nm_per_μm": 0, "efficiency_of_an_ideal_solar_cell_0.5_μm_thick_by_direct_absorption_percent": 2.3}, "ground_state": {"method": "r²SCAN+rVV10", "program": "dft", "energy_above_hull_meV_per_atom": 56, "magnetic_order": "none"}, "notes_on_the_results": {"notes": ["Every transition is moved up by 0.94 eV, which makes the least direct gap 3.22 eV, as in HSE06. That is also its band gap.", "The transition across r²SCAN+rVV10's least direct gap, at Γ, is allowed: its Kane energy 2|p|²/m is 1.09 eV, as a mean over polarisations. Another strong transition lies only 0.10 eV higher, and isn't counted.", "Some polarisation reaches 1 per μm at 3.24 eV, and at 3.34 eV all of them do, a spread of 0.10 eV. The first polarisation lies at 26° from c and the last along b, 90° apart.", "Up to 10 eV, the mean ε₂, smoothed by 0.1 eV, has a peak of 5.5 at 8.7 eV.", "Spin–orbit coupling, which is left out, narrows the band gap by 0.05 eV, and may move the onsets by as much."]}, "run_times": {"this_property": ["HSE06 single point with band energies (12 atoms, 30 k-points, bands at 4 k-points): 46 s on 16 vCPUs (Intel Xeon).", "r²SCAN+rVV10 single point with independent-particle optics (12 atoms, 60 k-points, 30-point k-mesh for the optics, 122 bands, k·p interpolation between the k-points): 2.0 min on 4 vCPUs (Intel Xeon).", "r²SCAN+rVV10 single point with independent-particle optics (12 atoms, 60 k-points, 1 k-point for the optics, 23 empty bands): 90 s on 4 vCPUs (Intel Xeon).", "Together these used 26 vCPU-minutes."]}}